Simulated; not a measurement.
{"formula": "LiPO2F2", "space_group": "C2/c", "property": "spin–orbit splittings at the band edges", "method": {"name": "r²SCAN with spin–orbit coupling", "program": "dft", "known_error": "In our tests on 11 semiconductors with no atom heavier than tellurium, r²SCAN's split-off energies were typically 5% under the measured ones (in Carrier and Wei, arXiv:cond-mat/0403409), while its gaps are usually too narrow, and its spin splittings have had only one test against measurement (Sakano et al., arXiv:1205.3005)."}, "notes": ["The bands, and so the gap, were made self-consistent with spin–orbit coupling, with no atom moved.", "The crystal has an inversion, which with time reversal keeps every level twofold, so no band's spins are split.", "Coordinates of k are in the reciprocal axes of the conventional cell.", "The remaining notes are on the crystal's structure and ground state.", "The gap in r²SCAN is typically 20 to 30% too narrow, by our tests."], "structure": {"cell": {"a": 9.255, "b": 19.455, "c": 8.141, "beta": 106.77}, "sites": [["Li", "8f", 0.068, 0.0625, 0.02], ["Li", "8f", 0.1849, 0.1876, -0.0111], ["P", "4e", 0, 0.1878, 0.25], ["P", "4e", 0, 0.6889, 0.25], ["P", "8f", 0.2431, 0.0632, 0.7524], ["O", "8f", 0.0609, 0.1499, 0.1264], ["O", "8f", 0.1272, 0.0265, 0.6161], ["O", "8f", 0.1229, 0.2733, 0.8747], ["O", "8f", 0.1956, 0.0999, 0.888], ["F", "8f", 0.0716, 0.3625, 0.6513], ["F", "8f", 0.121, 0.2392, 0.35], ["F", "8f", 0.1284, 0.4873, 0.163], ["F", "8f", 0.171, 0.3863, 0.332]], "relaxed_in": "r²SCAN", "starting_structure": "a calculated one from the Materials Cloud three-dimensional crystals database, as copied in the data set Massive Atomic Diversity"}, "values": {"r²SCAN_gap_without_the_coupling_eV": 6.7, "r²SCAN_gap_with_the_coupling_eV": 6.7, "valence_top_at": "near k = (0.2, 0, 0.2)", "conduction_bottom_at": "Γ", "valence_spin_splitting_meV": 0, "valence_spin_splitting_coefficient_α_eV_Å": 0, "conduction_spin_splitting_meV": 0, "conduction_spin_splitting_coefficient_α_eV_Å": 0}, "ground_state": {"method": "r²SCAN", "program": "dft", "energy_above_hull_meV_per_atom": 0, "magnetic_order": "none"}, "notes_on_the_results": {"notes": ["Without the coupling, neither edge is a threefold level that lies clear of the other bands, so no split-off energy is given."]}, "run_times": {"this_property": ["r²SCAN+SOC single point with band energies (48 atoms, 20 k-points, with a search for the band edges over many further k-points): 52 s on 16 vCPUs (AMD EPYC)."]}}